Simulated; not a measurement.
{"formula": "Y6Pt13Al4", "space_group": "Im-3m", "property": "phonon spectrum", "method": {"name": "harmonic phonons by finite displacements in r²SCAN", "program": "The DFT code for the forces and phonopy 4.13 for the interpolation, with our own scripts for the force constants and sums", "known_error": "In our tests on crystals that r²SCAN makes metals without moments, the entropy at 298 K was typically 2% from the measured one and at worst 13% too low (13 crystals), the highest optical frequency at Γ, without any longitudinal shift, typically 4% and at worst 14% (14), and the zone's boundary wasn't tested."}, "notes": ["The force constants are from frozen waves at 3 distinct wavevectors, on a superlattice that is at least 16 Å across.", "The electrons are smeared by 0.15 eV, which weakens any anomaly that comes from the Fermi surface.", "The sums over the modes are given whether or not the crystal survives to each temperature, and leave out anharmonicity, thermal expansion and the electrons' part.", "The k-points can move a metal's low modes far: in our tests a denser mesh raised one by half in one metal, and made a large imaginary one real in another.", "An instability that the Fermi surface causes between the calculated wavevectors could be missed, as could a weak one to a uniform strain.", "The Debye temperature is that of a Debye spectrum with the same mean frequency, and can lie far from the usual one, which rests on the sound waves.", "The dispersion's lines are in the reciprocal axes of the conventional cell, and run from Γ up to the wave that doubles the primitive cell. A point with * is interpolated, which is least sure for the lowest branches, and can make a real mode imaginary.", "The values leave out spin–orbit coupling."], "values": {"has_imaginary_modes": false, "highest_frequency_cm-1": 362, "optical_frequencies_at_gamma_cm-1": [24, 62, 62, 62, 77, 77, 77, 77, 77, 77, 78, 78, 78, 78, 78, 83, 83, 83, 85, 99, 120, 120, 120, 121, 121, 125, 125, 125, 132, 132, 132, 134, 134, 134, 135, 135, 135, 154, 154, 157, 157, 157, 160, 160, 160, 161, 161, 161, 164, 164, 166, 166, 166, 176, 178, 201, 201, 201, 337, 337, 341, 341, 341, 362, 362, 362], "frequencies_at_zone_boundary_cm-1": {"N": [41, 44, 48, 50, 57, 63, 70, 72, 73, 74, 74, 77, 77, 80, 81, 84, 90, 91, 93, 101, 101, 104, 104, 107, 108, 111, 111, 119, 120, 122, 122, 126, 129, 129, 131, 134, 134, 138, 139, 141, 144, 146, 148, 151, 152, 156, 156, 158, 160, 160, 163, 167, 168, 169, 175, 175, 176, 197, 201, 201, 206, 339, 339, 344, 345, 349, 349, 353, 355], "H": [60, 60, 60, 64, 64, 64, 68, 68, 68, 83, 83, 85, 91, 91, 91, 95, 95, 95, 100, 100, 100, 105, 105, 108, 108, 108, 112, 112, 112, 112, 112, 117, 117, 117, 128, 128, 128, 135, 135, 135, 146, 146, 146, 148, 148, 153, 153, 153, 156, 156, 156, 171, 174, 175, 178, 178, 178, 201, 202, 202, 202, 338, 338, 338, 346, 346, 346, 356, 356]}, "dispersion_cm-1": {"(ζ, 0, 0)": {"ζ = 0": [0, 0, 0, 24, 62, 62, 62, 77, 77, 77, 77, 77, 77, 78, 78, 78, 78, 78, 83, 83, 83, 85, 99, 120, 120, 120, 121, 121, 125, 125, 125, 132, 132, 132, 134, 134, 134, 135, 135, 135, 154, 154, 157, 157, 157, 160, 160, 160, 161, 161, 161, 164, 164, 166, 166, 166, 176, 178, 201, 201, 201, 337, 337, 341, 341, 341, 362, 362, 362], "ζ = 1/2*": [40, 40, 58, 62, 64, 64, 66, 71, 71, 71, 71, 74, 74, 82, 82, 83, 90, 90, 92, 92, 92, 95, 95, 115, 115, 115, 121, 121, 122, 124, 124, 126, 126, 128, 131, 131, 136, 138, 139, 139, 140, 142, 149, 149, 154, 154, 156, 157, 160, 160, 165, 167, 170, 173, 173, 174, 174, 193, 203, 203, 203, 337, 340, 340, 341, 349, 353, 353, 359], "ζ = 1": [60, 60, 60, 64, 64, 64, 68, 68, 68, 83, 83, 85, 91, 91, 91, 95, 95, 95, 100, 100, 100, 105, 105, 108, 108, 108, 112, 112, 112, 112, 112, 117, 117, 117, 128, 128, 128, 135, 135, 135, 146, 146, 146, 148, 148, 153, 153, 153, 156, 156, 156, 171, 174, 175, 178, 178, 178, 201, 202, 202, 202, 338, 338, 338, 346, 346, 346, 356, 356]}, "(ζ, ζ, 0)": {"ζ = 0": [0, 0, 0, 24, 62, 62, 62, 77, 77, 77, 77, 77, 77, 78, 78, 78, 78, 78, 83, 83, 83, 85, 99, 120, 120, 120, 121, 121, 125, 125, 125, 132, 132, 132, 134, 134, 134, 135, 135, 135, 154, 154, 157, 157, 157, 160, 160, 160, 161, 161, 161, 164, 164, 166, 166, 166, 176, 178, 201, 201, 201, 337, 337, 341, 341, 341, 362, 362, 362], "ζ = 1/4*": [24, 28, 40, 52, 60, 62, 66, 70, 71, 74, 74, 75, 76, 76, 81, 82, 83, 85, 87, 89, 90, 94, 97, 114, 117, 119, 121, 122, 123, 125, 127, 129, 129, 131, 132, 133, 135, 137, 138, 140, 144, 145, 153, 155, 156, 156, 158, 160, 160, 161, 162, 164, 166, 172, 172, 172, 175, 187, 202, 202, 204, 338, 339, 341, 342, 344, 357, 358, 360], "ζ = 1/2": [41, 44, 48, 50, 57, 63, 70, 72, 73, 74, 74, 77, 77, 80, 81, 84, 90, 91, 93, 101, 101, 104, 104, 107, 108, 111, 111, 119, 120, 122, 122, 126, 129, 129, 131, 134, 134, 138, 139, 141, 144, 146, 148, 151, 152, 156, 156, 158, 160, 160, 163, 167, 168, 169, 175, 175, 176, 197, 201, 201, 206, 339, 339, 344, 345, 349, 349, 353, 355]}, "(ζ, ζ, ζ)": {"ζ = 0": [0, 0, 0, 24, 62, 62, 62, 77, 77, 77, 77, 77, 77, 78, 78, 78, 78, 78, 83, 83, 83, 85, 99, 120, 120, 120, 121, 121, 125, 125, 125, 132, 132, 132, 134, 134, 134, 135, 135, 135, 154, 154, 157, 157, 157, 160, 160, 160, 161, 161, 161, 164, 164, 166, 166, 166, 176, 178, 201, 201, 201, 337, 337, 341, 341, 341, 362, 362, 362], "ζ = 1/2*": [56, 56, 56, 56, 56, 56, 65, 65, 72, 72, 72, 80, 80, 80, 87, 87, 87, 87, 88, 88, 96, 96, 96, 118, 118, 118, 122, 122, 122, 128, 128, 128, 132, 132, 132, 132, 132, 135, 137, 141, 141, 141, 145, 145, 145, 158, 158, 162, 165, 165, 165, 169, 169, 169, 175, 175, 175, 194, 204, 204, 204, 344, 344, 345, 345, 345, 350, 350, 350], "ζ = 1": [60, 60, 60, 64, 64, 64, 68, 68, 68, 83, 83, 85, 91, 91, 91, 95, 95, 95, 100, 100, 100, 105, 105, 108, 108, 108, 112, 112, 112, 112, 112, 117, 117, 117, 128, 128, 128, 135, 135, 135, 146, 146, 146, 148, 148, 153, 153, 153, 156, 156, 156, 171, 174, 175, 178, 178, 178, 201, 202, 202, 202, 338, 338, 338, 346, 346, 346, 356, 356]}}, "density_of_states": {"bin_width_cm-1": 20, "percent_of_modes": [0, 1, 5, 13, 12, 9, 17, 13, 12, 1, 4, 0, 0, 0, 0, 0, 2, 9, 0]}, "mean_frequency_cm-1": 147, "mean_frequency_by_element_cm-1": {"Y": 139, "Pt": 109, "Al": 285}, "debye_temperature_of_the_mean_frequency_K": 283, "widest_gap_cm-1": 131, "branch_groups": [{"branches": 61, "range_cm-1": [0, 206], "kinetic_energy_percent": {"Pt": 63, "Y": 29}}, {"branches": 8, "range_cm-1": [337, 362], "kinetic_energy_percent": {"Al": 94}}], "zero_point_energy_meV_per_atom": 27.4, "vibrational_free_energy_meV_per_atom": {"50 K": 27, "100 K": 22, "200 K": -1, "298 K": -35, "600 K": -182, "1000 K": -436}, "vibrational_entropy_J_per_K_mol_atoms": {"50 K": 4.9, "100 K": 14.3, "200 K": 28.3, "298 K": 37.6, "600 K": 54.5, "1000 K": 67.1}, "isochoric_heat_capacity_J_per_K_mol_atoms": {"50 K": 9.5, "100 K": 17.5, "200 K": 22.3, "298 K": 23.7, "600 K": 24.6, "1000 K": 24.8}, "isochoric_specific_heat_at_298_K_J_per_g_K": 0.171, "mean_on_site_force_constant_N_per_m": {"Y": 107, "Pt": 159, "Al": 140}, "rms_displacement_along_one_axis_at_298_K_Å": {"Y": 0.078, "Pt": 0.074, "Al": 0.081}, "rms_displacement_along_one_axis_at_0_K_Å": {"Y": 0.039, "Pt": 0.031, "Al": 0.05}}, "structure": {"cell": {"a": 9.486}, "sites": [["Y", "12e", 0.3005, 0, 0], ["Pt", "2a", 0, 0, 0], ["Pt", "24h", 0, 0.3204, 0.3204], ["Al", "8c", 0.25, 0.25, 0.25]], "relaxed_in": "r²SCAN", "starting_structure": "a measured one from the Crystallography Open Database"}, "ground_state": {"method": "r²SCAN", "program": "dft", "energy_above_hull_meV_per_atom": 0, "magnetic_order": "none"}, "notes_on_the_results": {"notes": ["The zone's boundary is listed only where a wave doubles the cell. The softest mode there has 91% of its kinetic energy on Pt, and moves the atoms mostly across the wavevector. Pt moves furthest."]}, "run_times": {"this_property": ["r²SCAN single point (23 atoms, 6×6×6 k-mesh): 38 s on 4 vCPUs (AMD EPYC).", "r²SCAN single point, 20 runs: from 42 s (23 atoms, 6×6×6 k-mesh) to 2.5 min (46 atoms, 108 k-points) on 16 vCPUs (AMD EPYC), summing to 36 min.", "phonopy, phonon spectrum and thermal properties from given force constants (23 atoms): 2 s on 4 vCPUs (AMD EPYC).", "phonopy, phonon density of states from given force constants (23 atoms): 2 s on 4 vCPUs (AMD EPYC).", "phonopy, phonon dispersion from given force constants (23 atoms): 2 s on 4 vCPUs (AMD EPYC).", "Together these used 9.8 vCPU-hours."]}}